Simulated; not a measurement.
{"formula": "Hf5Ru6Zn", "space_group": "Immm", "property": "electric field gradients and quadrupole couplings", "method": {"name": "r²SCAN", "program": "dft", "known_error": "In our tests on 74 crystals, 83 quadrupole couplings of various elements lay typically 10% from the measured ones, and within 25% four times in five, though small ones can be far off."}, "notes": ["The gradients are for atoms at rest. Vzz is the tensor's principal value of largest size. A coupling is the size of eQVzz/h, for the isotope's tabulated quadrupole moment Q (Stone, IAEA, INDC(NDS)-0833, 2021). A site's number counts its element's sites in the structure's order.", "Spin–orbit coupling is left out, which can move the gradients at and beside Hf. In our tests it moved some heavy elements' by next to nothing, and Bi's in Bi₂Se₃ by over half."], "caution": "Some of these results are doubtful; see the notes after them.", "structure": {"cell": {"a": 4.509, "b": 6.415, "c": 13.486}, "sites": [["Hf", "2a", 0, 0, 0], ["Hf", "4i", 0, 0, 0.343], ["Hf", "4j", 0.5, 0, 0.1691], ["Ru", "4h", 0, 0.2562, 0.5], ["Ru", "8l", 0, 0.2486, 0.1674], ["Zn", "2d", 0.5, 0, 0.5]], "relaxed_in": "r²SCAN", "starting_structure": "a guess, made by putting other elements into another crystal's structure, and relaxing or resizing it with learned potentials"}, "values": {"sites": {"Hf1": {"Vzz_1e21_V_per_m2": -9.61, "asymmetry": 0.08, "isotope": "177Hf", "quadrupole_coupling_size_MHz": 783, "highest_NQR_line_MHz": 168}, "Hf2": {"Vzz_1e21_V_per_m2": 2.75, "asymmetry": 0.57, "isotope": "177Hf", "quadrupole_coupling_size_MHz": 224, "highest_NQR_line_MHz": 46.4}, "Hf3": {"Vzz_1e21_V_per_m2": null}, "Ru1": {"Vzz_1e21_V_per_m2": 4.82, "asymmetry": 0.72, "isotope": "101Ru", "quadrupole_coupling_size_MHz": 53.6, "highest_NQR_line_MHz": 14.8}, "Ru2": {"Vzz_1e21_V_per_m2": -2.77, "asymmetry": 0.83, "isotope": "101Ru", "quadrupole_coupling_size_MHz": 30.8, "highest_NQR_line_MHz": 8.37}, "Zn": {"Vzz_1e21_V_per_m2": 0.08, "asymmetry": 0.67, "Vzz_axis": "along b", "isotope": "67Zn", "quadrupole_coupling_size_MHz": 0.243, "highest_NQR_line_MHz": 0.068}}}, "ground_state": {"method": "r²SCAN", "program": "dft", "energy_above_hull_meV_per_atom": 5, "magnetic_order": "none"}, "notes_on_the_results": {"notes": ["In 10²¹ V/m², Vzz comes out as +1.63 (asymmetry 0.14) at Hf3. That isn't given as a value, since it changes much with the k-points.", "At Zn, a coarser mesh of k-points changes the gradient by 41%.", "At Hf1, Hf2, Ru1 and Ru2, a coarser mesh of k-points may change the gradient by up to a quarter, or by 0.04 × 10²¹ V/m² where it is small.", "Where the asymmetry is near 1, Vzz's sign and axis say little."]}, "run_times": {"this_property": ["r²SCAN single point with electric field gradients, 2 runs (12 atoms): 24 s (480 k-points) and 25 s (960 k-points) on 16 vCPUs."]}}